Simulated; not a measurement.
{"material": "amorphous W₇₃Ni₂₇", "family": "amorphous metals", "design": {"base": "W", "second": "Ni", "second_percent": 27, "third": null, "third_percent": 0, "fourth": null, "fourth_percent": 0}, "nominal_atomic_percent": {"Ni": 27.0, "W": 73.0}, "method": "One cell of this glass, which learned potentials quenched from the melt and DFT then relaxed. One cell's values scatter about the glass's. So fast a quench leaves more disorder than a real glass has, and the composition may really crystallise or unmix. VASP then calculated the cells in r²SCAN at one k-point, without spin. A cell counts as relaxed if no force is over 0.15 eV/Å. For the moduli, our DFT code relaxed the atoms of this cell further, to a tolerance of 0.01 eV/Å, in r²SCAN at one k-point, at VASP's volume and with spin treated as in VASP. No atom moved by more than 0.07 Å. Our DFT code then relaxed the atoms again under each of six strains, at ±1%. A cell gives no moduli if an atom then moves by over 0.15 Å. One k-point is coarse for a metal, so a finer mesh could move the moduli either way. The moduli are Voigt's averages, an upper bound. Neighbours are counted within the mean of their solid-angle shells, and their means are over the atoms. The mean bond length averages each kind of bond's median. The formation energy is from the elements' crystals and molecules, whose runs had their own cutoff and k-meshes, with no correction.", "check_against_measurements": {"summary": "Against measurements on amorphous metals, this method's mean error, and its root-mean-square error in a change, were: density 3% high and 9% (31 cases); Young's modulus 9% low and 17% (58 cases, and 2 with no value). Over amorphous materials of all sorts, they were 1% high and 2% for 50 bond lengths, and 1% high and 13% for 53 coordination numbers. No formation energy or thermal conductivity was compared. Magnetisations were compared almost only for alloys rich in Fe, Co and Ni. The spins start parallel, so a dilute alloy can keep a moment here and really be no ferromagnet, as Co₄₅Y₅₅ did, with 0.12 T. Moduli for which DFT relaxed the atoms under strain, as here, weren't compared with measurements. In those that were, a learned potential proposed how the atoms shift, which relaxes them less fully, and so gives stiffer values. So this record's method is probably further below measured moduli, on average, than that comparison shows.", "properties": {"density": {"bar": "missed, with an error in a change of 9%, against a bar of 5.5% and 80% for predicting no change", "least_change_taken_as_resolved": "10%"}, "Young's modulus": {"bar": "unchecked", "least_change_taken_as_resolved": "22%"}}}, "atoms_in_the_cell": {"Ni": 27, "W": 73}, "density_g_per_cm3": 16.907, "youngs_modulus_gpa": 192.677, "mean_coordination": 12.66, "mean_bond_length_angstrom": 2.791, "formation_energy_ev_per_atom": 0.282, "bulk_modulus_gpa": 276.987, "shear_modulus_gpa": 69.606, "failures": [], "structure_from_the_learned_potential": {"cubic_cell_side_angstrom": 11.376, "positions_angstrom": {"Ni": [[1.551, 3.484, 0.119], [7.727, 6.649, 2.526], [10.186, 2.753, 3.221], [7.606, 4.107, 5.27], [11.298, 2.105, 1.176], [10.679, 10.0, 2.862], [9.238, 5.152, 3.66], [11.244, 7.689, 6.788], [6.827, 8.639, 3.46], [4.574, 6.071, 5.528], [5.936, 0.292, 10.368], [5.797, 5.022, 9.334], [4.702, 4.071, 1.647], [10.178, 1.317, 7.427], [1.765, 9.669, 10.38], [8.831, 8.644, 10.38], [10.45, 4.146, 10.949], [2.475, 5.39, 4.959], [9.296, 1.904, 11.141], [9.92, 0.118, 9.482], [7.759, 5.42, 7.824], [7.838, 2.997, 7.363], [6.932, 2.056, 0.378], [8.267, 10.341, 8.337], [6.725, 4.407, 3.113], [4.912, 8.296, 4.949], [4.445, 9.621, 6.942]], "W": [[3.279, 3.558, 6.73], [7.023, 9.314, 6.148], [5.439, 2.017, 2.775], [6.252, 9.218, 9.258], [3.73, 11.161, 9.253], [5.687, 7.237, 7.586], [6.674, 8.261, 0.768], [8.325, 10.463, 4.032], [8.64, 3.732, 1.479], [11.334, 7.345, 2.323], [0.805, 5.909, 11.354], [7.897, 1.457, 9.18], [5.548, 11.037, 4.615], [1.134, 3.285, 4.412], [8.073, 10.843, 11.155], [8.066, 0.652, 6.235], [1.306, 7.283, 9.046], [1.76, 9.57, 7.422], [5.999, 0.151, 7.679], [0.78, 5.279, 6.824], [0.581, 9.104, 4.708], [3.21, 1.58, 4.569], [9.204, 0.686, 1.956], [2.573, 2.64, 2.164], [5.059, 6.466, 2.702], [3.633, 8.422, 9.07], [4.286, 4.034, 4.129], [2.396, 5.267, 2.331], [8.876, 9.009, 1.701], [7.769, 1.917, 3.807], [5.397, 2.543, 8.888], [6.547, 5.194, 0.607], [2.703, 7.594, 0.595], [4.559, 9.095, 2.516], [7.083, 6.587, 5.091], [3.622, 0.137, 2.325], [10.943, 10.943, 0.241], [10.023, 3.807, 8.297], [1.02, 0.317, 5.825], [1.204, 4.456, 9.147], [0.882, 0.586, 2.98], [7.467, 6.75, 9.857], [9.515, 5.769, 6.233], [2.658, 7.481, 6.344], [0.225, 6.167, 4.483], [10.788, 9.22, 8.933], [3.665, 4.684, 10.909], [10.114, 10.082, 6.513], [4.932, 6.977, 10.742], [11.202, 8.329, 0.002], [10.163, 6.327, 9.185], [0.037, 2.091, 9.95], [1.692, 9.705, 1.808], [5.736, 4.477, 6.891], [0.963, 0.165, 8.664], [2.601, 7.578, 3.558], [9.366, 8.001, 4.593], [1.963, 0.682, 0.065], [0.955, 2.54, 7.135], [11.257, 4.541, 2.054], [2.794, 2.345, 9.294], [4.226, 9.97, 0.091], [3.446, 0.699, 6.915], [9.989, 3.329, 5.594], [5.738, 2.138, 5.742], [6.499, 11.047, 1.912], [8.622, 7.91, 7.59], [8.044, 4.047, 10.054], [4.381, 1.776, 0.159], [10.219, 0.804, 4.691], [9.235, 6.32, 0.564], [3.509, 5.685, 8.349], [2.995, 10.098, 4.684]]}}, "structure_relaxed_by_dft": {"cubic_cell_side_angstrom": 11.38, "positions_angstrom": {"Ni": [[1.557, 3.44, 0.099], [7.702, 6.662, 2.488], [10.176, 2.835, 3.208], [7.546, 4.183, 5.36], [11.274, 2.087, 1.181], [10.744, 10.078, 3.248], [9.19, 5.136, 3.714], [11.282, 7.636, 6.768], [6.909, 8.66, 3.483], [4.804, 6.189, 4.802], [5.885, 0.441, 10.3], [5.834, 5.054, 9.283], [4.824, 3.884, 1.619], [10.169, 1.087, 7.537], [1.795, 9.65, 10.385], [8.882, 8.831, 10.392], [10.397, 4.11, 10.931], [2.569, 5.379, 4.983], [9.219, 1.913, 11.278], [9.952, 11.348, 9.745], [7.694, 5.412, 7.735], [7.524, 3.051, 7.406], [6.788, 2.261, 0.288], [8.388, 10.474, 8.271], [6.578, 4.622, 3.267], [5.02, 8.442, 5.025], [4.515, 9.686, 7.016]], "W": [[3.132, 3.552, 6.77], [7.054, 9.403, 6.207], [5.409, 1.929, 2.846], [6.333, 9.31, 9.231], [3.741, 11.153, 9.261], [5.677, 7.244, 7.595], [6.777, 8.324, 0.718], [8.334, 10.529, 4.115], [8.53, 3.796, 1.575], [0.048, 7.331, 2.238], [0.83, 5.881, 11.302], [7.991, 1.477, 9.205], [5.588, 11.113, 4.694], [1.094, 3.336, 4.413], [7.909, 10.936, 11.204], [8.063, 0.761, 6.238], [1.316, 7.277, 9.026], [1.847, 9.478, 7.387], [6.017, 0.312, 7.69], [0.771, 5.224, 6.81], [0.758, 8.825, 4.749], [3.101, 1.517, 4.617], [9.198, 0.71, 2.089], [2.552, 2.582, 2.166], [4.903, 6.406, 2.206], [3.64, 8.442, 9.09], [4.233, 3.946, 4.093], [2.369, 5.21, 2.284], [9.0, 9.03, 1.781], [7.772, 2.101, 3.831], [5.266, 2.669, 8.844], [6.58, 5.244, 0.536], [2.755, 7.589, 0.535], [4.64, 9.056, 2.517], [7.237, 6.682, 5.128], [3.638, 0.062, 2.372], [10.846, 10.782, 0.505], [9.956, 3.652, 8.27], [0.977, 0.11, 5.751], [1.096, 4.358, 9.134], [0.894, 0.611, 2.944], [7.535, 6.804, 9.803], [9.564, 5.825, 6.262], [2.98, 7.316, 6.422], [0.282, 6.065, 4.439], [10.828, 9.215, 8.834], [3.749, 4.628, 10.996], [10.105, 9.985, 6.321], [5.012, 7.026, 10.679], [11.241, 8.289, 11.306], [10.169, 6.277, 9.121], [11.335, 1.986, 9.972], [1.7, 9.637, 1.832], [5.492, 4.707, 6.74], [0.992, 0.1, 8.663], [2.72, 7.493, 3.534], [9.455, 7.968, 4.56], [1.888, 0.633, 0.114], [0.871, 2.377, 7.066], [11.223, 4.553, 1.98], [2.714, 2.281, 9.291], [4.285, 10.004, 0.107], [3.412, 0.672, 6.926], [9.909, 3.388, 5.618], [5.581, 2.246, 5.776], [6.572, 11.075, 2.067], [8.649, 7.952, 7.626], [8.046, 4.078, 10.055], [4.263, 1.783, 0.136], [10.21, 0.976, 4.777], [9.257, 6.368, 0.501], [3.446, 5.612, 8.579], [3.1, 10.009, 4.732]]}}, "run_times": ["tight r²SCAN relaxation in our DFT code, 5 runs (100 atoms): 28 to 47 s each on 16 vCPUs (AMD EPYC, Intel Xeon).", "r²SCAN relaxations in our DFT code at a strain of each sign, 25 runs (100 atoms): 56 to 152 s each on 16 vCPUs (AMD EPYC, Intel Xeon)."]}